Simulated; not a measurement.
{"subject": "A step of wet etching: the Al–O bond of Al(OH)F(H₂O)–OAl(OH)₂(H₂O), attacked in water by HF, with 3 further water molecules", "context": "The cluster is a free molecule that stands for one site of Al₂O₃, with no lattice to hold it. A metal starts with at most four neighbours here, fewer than it has in many solids, and so may react far more easily than its film. Its levels include its uptake of water, which is taken to be fast, so they aren't like for like with a nonmetal's. It can take up only the case's own few waters, which it shares with any second metal, so it may still have too few. The etchant is met in dilute HF. Clusters and etchants are crossed systematically, so this needn't be a workable etch, and one step's rate isn't a film's etch rate.", "cluster_smiles": "[OH][Al]([OH])(<-[OH2])[O:2][Al:1]([OH])(<-[OH2])[F]", "etchant_smiles": "[FH:3]", "numbered_atoms": "1 is the centre, 2 leaves it, and 3 or an atom like it attacks. Protons on N, O, S and halogens are free to move, so the names are of the starting forms.", "total_charge": 0, "method": {"search": "A learned potential (OrbMol-v2), with a correction for the solvent that we fitted to DFT, searched at random for the complexes, intermediates and saddles, with protons passing directly or by way of the other molecules. It kept only paths on which the named etchant breaks the named bond, though a water may bind the centre too, and which leave the cluster's other bonds whole. So an attack by another of the molecules, on another bond or on a capping group may be faster. It also left out structures with a further bridge to a metal, which can be much lower. Most of that search ran on a quicker network that we taught to copy the potential, which then refined the lowest. A second search tried more of the waters on each metal, and other ways of sharing them and their protons, at the minima and saddles of the likelier paths, and a third did so again at those that then seemed to decide the barrier. DFT converged those that seemed clearly lower, and ωB97M-V chose among them. B3LYP-D4 binds each of a metal's ligands about 10 kJ/mol more weakly than ωB97M-V. That, and its liking for H₃O⁺, were then allowed for in choosing those forms, the paths and the side wells. All structures are closed shells, so no path by way of radicals, or of the solid's own electrons and holes, was searched.", "structures_and_vibrations": "B3LYP-D4 in PySCF, in a C-PCM continuum of water with SMD's radii (but at least 2 Å for metals), then converged the lowest candidates, followed each saddle downhill to both its ends by relaxations in short steps, and gave the vibrations, by differences of its forces. Its basis is def2-SVP on H to F, and def2-TZVP on heavier atoms without the main groups' f functions, with diffuse functions on N, chalcogens and halogens. Every structure, vibration and energy here is from DFT or beyond. ", "energies": "Final energies are single points by PySCF, in the def2-TZVPD basis with density fitting, in SMD's continuum of water at 25 °C, with SMD18's radii for Br and I and at least 2 Å for each metal. Elements past Kr have def2's scalar-relativistic core potentials, and there is no other relativity, no spin–orbit coupling and no counterpoise correction. The second continuum is C-PCM, with 1.2 times the van der Waals radii (1.32 Å for H, and at least 2.4 Å for metals) and no surface tensions. The values in a vacuum are on the same structures. There most ions with two or more negative charges don't bind their last electrons, which only the basis holds in. CCSD(T) is a composite estimate of its basis limit in a vacuum, with ωB97M-V's solvation energy added: Hartree–Fock in quadruple zeta, MP2's correlation extrapolated from triple and quadruple zeta (both by PySCF), and Psi4's DLPNO-CCSD(T) less its local MP2 in triple zeta, with its normal cut-offs, but for a tight one on pairs and looser ones on triples. The bases are jun-cc-pV(n+d)Z for H, B to F and Al to Cl, cc-pwCVnZ for the d block, and aug-cc-pwCVnZ less its highest diffuse shell for the heavier p block, with core potentials from Cu on. The d block's outer cores and the heavier p block's d shells are correlated, and other cores are frozen. On 14 small reactions of ours, the local approximation was 0.014 eV (0.6% of their mean size) from canonical CCSD(T) on average, and at most 0.04 eV (3%), and bound every complex a little too weakly.", "charges_and_bond_orders": "Charges, Wiberg's bond orders (both in intrinsic atomic orbitals) and frontier levels are ωB97M-V's in SMD. Atoms are numbered by their lines in that point's own structure, and angles are in degrees.", "free_energies": "A free energy adds to each method's energy the zero-point and thermal terms of a rigid rotor and harmonic oscillator, with Grimme's free-rotor entropy for soft modes, at 1 mol/L. Each state is the lowest arrangement that was found for it, with no symmetry number or entropy of conformers, so values are for one bond. Changes of conformer and of hydrogen bonds, the moves of protons away from an intermediate's centre or within the reactants' and products' complexes, and a metal's uptake of water are all taken to be fast.", "barriers_and_rates": "The barrier is the largest rise in free energy along the path, from the separate reactants, their complex, or any intermediate that is reached before that rise's top. B3LYP-D4, with estimated thermal terms, judges which minima off the path are so reached. But where such a minimum seemed deep enough to raise the barrier, and its way in lay within about 30 kJ/mol of that top, ωB97M-V at 25 °C settles it for all methods. Every method's barrier is along the path that is lowest by ωB97M-V, which needn't be its own lowest. Rates are Eyring's, with no tunnelling or recrossing. The continuum is that of pure water at 25 °C at every temperature, which is a rough stand-in for a hot or concentrated bath, and its own entropy is counted in the energy. Bringing molecules together costs a gas's entropy here, so a barrier from the separate reactants probably grows too fast with temperature, by roughly 15 kJ/mol in 100 K, and these rates give no reliable activation energy."}, "known_errors": "These calculations missed their check against measurements, in every method. On 31 measured rates of molecules in water, ωB97M-V's barriers are 13 kJ/mol (17%) off on average, which is over a hundredfold in rate. It orders 49 of 53 clearly different pairs of molecules' rates rightly, but its differences are about as far off as the measured ones are large. Against 19 etch rates of Si, Ge and their compounds, each taken as one site's barrier, it's 27 kJ/mol (30%) off, and orders only 16 of 21 clear pairs rightly, so it doesn't predict selectivities. Its 22 activation energies are 30 kJ/mol (51%) too low on average. No molecule tested an oxidation, fluoride's attack on Si, or any bond of Si or Ge but Si–O, and nothing tested HfO₂, ZrO₂, a low-k film or any III–V compound but AlN. For metals, ωB97M-V's barriers are 15 kJ/mol (29%) too low on average for eight exchanges on dissolved Al and Ga. Against nine etch rates of metals' oxides they are 44 (54%) too low, and order only 8 of 14 clear pairs rightly. In our own tests, three new searches in place of the one, with an earlier and less thorough way of following them up, moved 102 barriers by 4 kJ/mol (6%) on average, 13 of them by over 10, and by at most 26. Converging and vibrating the structures again in a triple-zeta basis on every atom moved 21 smaller cases' barriers by 1.2 kJ/mol (1.4%) on average, and by at most 4. The forces leave out the grid's response. Adding it, on a finer grid, moved 34 structures' free energies by 0.3 kJ/mol on average (0.4% of a typical barrier), and by at most 3.", "separate_reactants": {"about": "The zero of every level is the cluster alone at 1 mol/L, and the etchant together with its waters at 1 mol/L, each in the continuum. The cluster's form has OH(Al) and OH(Al)(Al) in place of the named form's O(Al)(Al) and OH₂(Al), since none was found that is clearly lower by ωB97M-V. Its metal has taken up no more water there, so the other levels include any that it then binds.", "cluster": {"centre": "Al6", "centre's_charge": 1.63, "centre's_neighbours": [{"atoms": "Al6–O5", "group": "OH(Al), which leaves", "length_ang": 1.831, "bond_order": 0.42, "charge": -0.9, "hydrogen_bonds_accepted": 0}, {"atoms": "Al6–O7", "group": "OH", "length_ang": 1.731, "bond_order": 0.67, "charge": -0.99, "hydrogen_bonds_accepted": 0, "angle_from_the_leaving_atom": 112}, {"atoms": "Al6–O8", "group": "OH", "length_ang": 1.767, "bond_order": 0.54, "charge": -0.9, "hydrogen_bonds_accepted": 1, "angle_from_the_leaving_atom": 100}, {"atoms": "Al6–F9", "group": "F", "length_ang": 1.7, "bond_order": 0.56, "charge": -0.66, "hydrogen_bonds_accepted": 0, "angle_from_the_leaving_atom": 107}], "highest_filled_eV": -11.064, "lowest_empty_eV": 0.418}, "etchant_with_its_waters": {"molecules": "HF + 3 H₂O", "highest_filled_eV": -11.694}}, "mechanism": "binding first: the metal takes a new group, beside its waters or in place of one, and the bond breaks afterwards", "lowest_path_found": [{"point": "the reactants' complex", "molecules": "Al₂H₁₂O₈F⁺ + F⁻ + H₂O", "free_energy_at_25_C_kJ_per_mol": {"ωB97M-V": -39.2, "PBE0-D3(BJ)": -31.9, "r²SCAN-D4": -47.1, "LC-ωPBE-D3(BJ)": -37.3, "ωB97M-V in C-PCM": -51.3}, "energy_without_thermal_terms_by_ωB97M-V_kJ_per_mol": -123.1, "centre": "Al6", "centre's_charge": 1.52, "centre's_neighbours": [{"atoms": "Al6–O5", "group": "OH(Al), which leaves", "length_ang": 1.878, "bond_order": 0.4, "charge": -0.93, "hydrogen_bonds_accepted": 0}, {"atoms": "Al6–O7", "group": "OH₂", "length_ang": 1.952, "bond_order": 0.35, "charge": -0.72, "hydrogen_bonds_accepted": 0, "angle_from_the_leaving_atom": 89}, {"atoms": "Al6–O8", "group": "OH₂", "length_ang": 1.954, "bond_order": 0.35, "charge": -0.73, "hydrogen_bonds_accepted": 0, "angle_from_the_leaving_atom": 88}, {"atoms": "Al6–F9", "group": "F", "length_ang": 1.746, "bond_order": 0.5, "charge": -0.69, "hydrogen_bonds_accepted": 0, "angle_from_the_leaving_atom": 179}, {"atoms": "Al6–O11", "group": "OH₂", "length_ang": 1.961, "bond_order": 0.35, "charge": -0.72, "hydrogen_bonds_accepted": 0, "angle_from_the_leaving_atom": 89}, {"atoms": "Al6–O12", "group": "OH₂", "length_ang": 1.947, "bond_order": 0.35, "charge": -0.72, "hydrogen_bonds_accepted": 0, "angle_from_the_leaving_atom": 90}]}, {"point": "saddle 1", "what": "Between the two ends of its descents, Al6–F10 forms.", "unstable_mode_per_cm": "76i", "that_mode_mostly_changes": ["Al6–F10"], "free_energy_at_25_C_kJ_per_mol": {"ωB97M-V": -10.6, "PBE0-D3(BJ)": 3.2, "r²SCAN-D4": -13.6, "LC-ωPBE-D3(BJ)": -5.4, "ωB97M-V in C-PCM": -15.5}, "energy_without_thermal_terms_by_ωB97M-V_kJ_per_mol": -86.0, "centre": "Al6", "centre's_charge": 1.56, "centre's_neighbours": [{"atoms": "Al6–O5", "group": "OH(Al), which leaves", "length_ang": 1.806, "bond_order": 0.45, "charge": -0.89, "hydrogen_bonds_accepted": 0}, {"atoms": "Al6–O7", "group": "OH", "length_ang": 1.741, "bond_order": 0.66, "charge": -0.99, "hydrogen_bonds_accepted": 0, "angle_from_the_leaving_atom": 116}, {"atoms": "Al6–F9", "group": "F", "length_ang": 1.734, "bond_order": 0.5, "charge": -0.64, "hydrogen_bonds_accepted": 1, "angle_from_the_leaving_atom": 102}, {"atoms": "Al6–F10", "group": "F", "length_ang": 2.715, "bond_order": 0.1, "charge": -0.7, "hydrogen_bonds_accepted": 1, "angle_from_the_leaving_atom": 81}, {"atoms": "Al6–O13", "group": "OH", "length_ang": 1.769, "bond_order": 0.55, "charge": -0.94, "hydrogen_bonds_accepted": 1, "angle_from_the_leaving_atom": 106}]}, {"point": "intermediate 1", "what": "an intermediate with the bond whole, and a new group other than water on the metal", "molecules": "Al₂H₁₀O₇F₂ + 2 H₂O", "free_energy_at_25_C_kJ_per_mol": {"ωB97M-V": -72.6, "PBE0-D3(BJ)": -63.4, "r²SCAN-D4": -75.6, "LC-ωPBE-D3(BJ)": -67.5, "ωB97M-V in C-PCM": -88.6}, "energy_without_thermal_terms_by_ωB97M-V_kJ_per_mol": -150.1, "centre": "Al6", "centre's_charge": 1.52, "centre's_neighbours": [{"atoms": "Al6–O5", "group": "OH(Al), which leaves", "length_ang": 1.914, "bond_order": 0.36, "charge": -0.89, "hydrogen_bonds_accepted": 0}, {"atoms": "Al6–O7", "group": "OH₂", "length_ang": 1.979, "bond_order": 0.33, "charge": -0.73, "hydrogen_bonds_accepted": 0, "angle_from_the_leaving_atom": 88}, {"atoms": "Al6–O8", "group": "OH₂", "length_ang": 1.965, "bond_order": 0.34, "charge": -0.72, "hydrogen_bonds_accepted": 0, "angle_from_the_leaving_atom": 88}, {"atoms": "Al6–F9", "group": "F", "length_ang": 1.759, "bond_order": 0.48, "charge": -0.7, "hydrogen_bonds_accepted": 0, "angle_from_the_leaving_atom": 176}, {"atoms": "Al6–F10", "group": "F", "length_ang": 1.769, "bond_order": 0.47, "charge": -0.7, "hydrogen_bonds_accepted": 0, "angle_from_the_leaving_atom": 88}, {"atoms": "Al6–O12", "group": "OH₂", "length_ang": 1.962, "bond_order": 0.34, "charge": -0.72, "hydrogen_bonds_accepted": 0, "angle_from_the_leaving_atom": 90}]}, {"point": "saddle 2", "what": "Between the two ends of its descents, Al6–O5 breaks.", "unstable_mode_per_cm": "87i", "that_mode_mostly_changes": ["O5–Al6"], "free_energy_at_25_C_kJ_per_mol": {"ωB97M-V": -22.8, "PBE0-D3(BJ)": -16.2, "r²SCAN-D4": -29.7, "LC-ωPBE-D3(BJ)": -16.3, "ωB97M-V in C-PCM": -33.6}, "energy_without_thermal_terms_by_ωB97M-V_kJ_per_mol": -103.3, "centre": "Al6", "centre's_charge": 1.56, "centre's_neighbours": [{"atoms": "Al6–O5", "group": "OH(Al), which leaves", "length_ang": 2.841, "bond_order": 0.09, "charge": -0.9, "hydrogen_bonds_accepted": 1}, {"atoms": "Al6–O7", "group": "OH₂", "length_ang": 1.944, "bond_order": 0.36, "charge": -0.71, "hydrogen_bonds_accepted": 0, "angle_from_the_leaving_atom": 84}, {"atoms": "Al6–F9", "group": "F", "length_ang": 1.729, "bond_order": 0.51, "charge": -0.68, "hydrogen_bonds_accepted": 0, "angle_from_the_leaving_atom": 73}, {"atoms": "Al6–F10", "group": "F", "length_ang": 1.72, "bond_order": 0.53, "charge": -0.68, "hydrogen_bonds_accepted": 0, "angle_from_the_leaving_atom": 178}, {"atoms": "Al6–O11", "group": "OH₂", "length_ang": 1.869, "bond_order": 0.41, "charge": -0.76, "hydrogen_bonds_accepted": 0, "angle_from_the_leaving_atom": 76}, {"atoms": "Al6–O12", "group": "OH₂", "length_ang": 1.931, "bond_order": 0.37, "charge": -0.73, "hydrogen_bonds_accepted": 0, "angle_from_the_leaving_atom": 86}]}, {"point": "the products' complex", "molecules": "AlH₈O₄F₂⁺ + AlH₄O₄⁻ + H₂O", "free_energy_at_25_C_kJ_per_mol": {"ωB97M-V": -58.6, "PBE0-D3(BJ)": -47.6, "r²SCAN-D4": -61.4, "LC-ωPBE-D3(BJ)": -52.9, "ωB97M-V in C-PCM": -70.1}, "energy_without_thermal_terms_by_ωB97M-V_kJ_per_mol": -132.5, "centre": "Al6", "centre's_charge": 1.51, "centre's_neighbours": [{"atoms": "Al6–O5", "group": "OH(Al), which leaves", "length_ang": 3.982, "bond_order": 0, "charge": -0.93, "hydrogen_bonds_accepted": 1}, {"atoms": "Al6–O7", "group": "OH₂", "length_ang": 1.933, "bond_order": 0.36, "charge": -0.73, "hydrogen_bonds_accepted": 0}, {"atoms": "Al6–F9", "group": "F", "length_ang": 1.768, "bond_order": 0.47, "charge": -0.7, "hydrogen_bonds_accepted": 0}, {"atoms": "Al6–F10", "group": "F", "length_ang": 1.764, "bond_order": 0.48, "charge": -0.7, "hydrogen_bonds_accepted": 0}, {"atoms": "Al6–O11", "group": "OH₂", "length_ang": 1.941, "bond_order": 0.36, "charge": -0.74, "hydrogen_bonds_accepted": 0}, {"atoms": "Al6–O12", "group": "OH₂", "length_ang": 1.993, "bond_order": 0.33, "charge": -0.71, "hydrogen_bonds_accepted": 0}, {"atoms": "Al6–O13", "group": "OH₂", "length_ang": 1.953, "bond_order": 0.34, "charge": -0.73, "hydrogen_bonds_accepted": 0}]}], "barrier": {"at_25_C_kJ_per_mol": {"ωB97M-V": 49.8, "PBE0-D3(BJ)": 47.2, "r²SCAN-D4": 45.9, "LC-ωPBE-D3(BJ)": 51.2, "ωB97M-V in C-PCM": 55.0}, "range_over_the_methods_kJ_per_mol": 9.1, "that_range_as_percent_of_ωB97M-V's_barrier": 18, "by_ωB97M-V_it_runs": "from intermediate 1 to saddle 2", "its_parts_by_ωB97M-V_kJ_per_mol": {"energy_in_a_vacuum": 37.5, "the_continuum": 9.4, "zero_point_energy": -0.4, "thermal_enthalpy": -3.2, "minus_T_times_entropy": 6.5}, "the_same_rise_by_the_structures'_B3LYP-D4_kJ_per_mol": 48.1}, "rates": [{"celsius": 25, "barrier_by_ωB97M-V_kJ_per_mol": 49.8, "log10_of_the_rate_per_second_with_1_mol_per_L_of_etchant": {"ωB97M-V": 4.1, "PBE0-D3(BJ)": 4.5, "r²SCAN-D4": 4.7, "LC-ωPBE-D3(BJ)": 3.8, "ωB97M-V in C-PCM": 3.2}}, {"celsius": 80, "barrier_by_ωB97M-V_kJ_per_mol": 51.0, "log10_of_the_rate_per_second_with_1_mol_per_L_of_etchant": {"ωB97M-V": 5.3, "PBE0-D3(BJ)": 5.7, "r²SCAN-D4": 5.9, "LC-ωPBE-D3(BJ)": 5.1, "ωB97M-V in C-PCM": 4.5}}], "net_reaction": {"about": "That bond's reaction with the neutral reagent, between separate molecules in the continuum with no explicit water, each at 1 mol/L but for water, which is pure. The form of [OH][Al]([OH])(<-[OH2])[O][Al]([OH])(<-[OH2])[F] that is used has OH(Al) and OH(Al)(Al) in place of the named form's O(Al)(Al) and OH₂(Al), since none was found that is clearly lower by ωB97M-V. Against eight measured equilibria, ωB97M-V's net reactions are 28 kJ/mol (109%) too favourable for the four in which HF replaces a borate's OH, and 6 (47%) off on average for the rest. Against the NBS tables (Wagman et al., J. Phys. Chem. Ref. Data 11, Suppl. 2, 1982), ωB97M-V in SMD hydrates a lone HF 14 kJ/mol (43%) too weakly, and a water 4 kJ/mol (16%) too strongly, which by itself makes the side with HF too high.", "smiles": "F + [OH][Al]([OH])(<-[OH2])[O][Al]([OH])(<-[OH2])[F] >> [OH][Al](<-[OH2])([F])[F] + [OH][Al]([OH])([OH])<-[OH2]", "free_energy_at_25_C_kJ_per_mol": {"ωB97M-V": -19.5, "PBE0-D3(BJ)": -11.6, "r²SCAN-D4": -14.7, "LC-ωPBE-D3(BJ)": -15.4, "CCSD(T)": -21.8, "ωB97M-V in C-PCM": -7.1}, "energy_without_thermal_terms_by_ωB97M-V_kJ_per_mol": -2.6}, "other_saddles_or_held_points": {"about": "These are the structures' own B3LYP-D4 energies, with no thermal terms, above the reactants' complex. None is on the paths above.", "list": [{"between": ["intermediate 1", "an intermediate with the bond whole, and a new group other than water on the metal"], "is_a_saddle": true, "energy_kJ_per_mol": 23.3, "changing_bonds_ang": ["O–H 1.51", "O–H 1.52", "O–H 1.04", "O–H 1.24", "O–H 1.04", "O–H 1.18"]}, {"between": ["the reactants' complex", "an intermediate with the bond whole, and a new group other than water on the metal"], "is_a_saddle": true, "energy_kJ_per_mol": 77.5, "changing_bonds_ang": ["Al–F 2.42", "O–H 1.44", "O–H 1.06"]}]}, "starts_in_the_search": 10303, "series": ["M(OH)F(H₂O)–OM(OH)₂(H₂O), in which what changes is the element M", "Al(OH)F(H₂O)–OAl(OH)₂(H₂O) with each etchant"], "structures_ang": {"the separate cluster": ["O 0.188 0.718 1.629", "Al 0.192 -1.062 1.179", "O -1.092 -1.933 1.940", "O 1.684 -1.847 1.555", "O -0.029 -0.816 -0.615", "Al -0.517 0.610 -1.654", "O 0.521 0.800 -3.027", "O -0.513 1.889 -0.435", "F -2.091 0.299 -2.218", "H -0.220 1.012 2.460", "H -2.003 -1.649 1.789", "H 2.509 -1.476 1.215", "H 0.140 -1.624 -1.130", "H 1.460 0.973 -2.879", "H -0.104 1.355 0.838", "H -0.126 2.751 -0.647"], "the reactants' complex": ["O -1.556 -2.817 -1.372", "Al -1.101 -1.144 -1.494", "O -2.409 0.050 -1.477", "O 0.041 -0.879 -2.819", "O -0.138 -0.567 -0.085", "Al 0.656 1.114 0.181", "O -0.974 1.956 -0.489", "O 2.237 0.180 0.847", "F 1.407 2.673 0.408", "F 1.344 -2.074 1.416", "O 1.388 1.004 -1.635", "O -0.110 1.184 1.969", "O -0.006 -1.028 3.356", "H -2.269 -3.055 -0.764", "H -2.935 0.190 -2.277", "H 2.723 0.616 1.564", "H -0.281 -0.799 -3.728", "H -1.645 1.330 -0.926", "H -0.850 2.709 -1.088", "H 2.028 -0.772 1.149", "H 0.307 -1.279 0.453", "H 1.478 1.835 -2.127", "H 0.934 0.332 -2.242", "H -0.110 0.348 2.542", "H 0.211 1.911 2.526", "H -0.869 -1.461 3.439", "H 0.498 -1.555 2.673"], "saddle 1": ["O 0.028 1.376 1.239", "Al 1.152 0.392 -0.003", "O 2.193 -0.792 -1.247", "O -0.594 -2.062 2.532", "O -0.370 -0.658 -0.477", "Al -2.158 -0.414 -0.402", "O -3.045 -0.876 -1.827", "O 0.726 1.480 -1.508", "F -2.635 -1.558 0.810", "F -1.543 1.486 -2.240", "O 1.496 -0.993 1.339", "O 2.569 1.358 0.522", "O -2.392 1.162 0.366", "H -0.960 1.407 0.996", "H 2.971 -1.247 -0.882", "H -0.302 1.513 -1.862", "H -0.521 -3.017 2.678", "H 0.317 2.282 1.429", "H -2.854 -0.259 -2.550", "H 1.086 2.379 -1.498", "H -0.105 -1.541 -0.773", "H 0.712 -1.425 1.801", "H 2.134 -0.739 2.024", "H 3.379 1.239 0.011", "H -1.368 -1.947 1.937", "H 2.478 -0.386 -2.083", "H -2.393 1.840 -0.333"], "intermediate 1": ["O -0.561 2.102 0.444", "Al 0.778 1.087 0.993", "O 2.305 1.637 0.322", "O 0.738 0.742 2.714", "O 0.498 -0.505 0.208", "Al -0.766 -1.340 -0.963", "O -1.568 0.445 -1.261", "O 0.485 -1.003 -2.441", "F -1.929 -1.990 -2.111", "F -0.012 -2.888 -0.559", "O -1.335 -0.955 2.996", "O -2.038 -1.512 0.520", "O 2.272 0.921 -2.272", "H -1.221 2.362 1.102", "H 2.609 2.535 0.513", "H 0.097 -0.957 -3.328", "H 0.841 1.458 3.356", "H -1.503 0.787 -2.166", "H -1.256 1.185 -0.641", "H 1.168 -0.263 -2.372", "H 1.120 -1.198 0.478", "H -0.554 -0.336 2.989", "H -1.032 -1.748 3.463", "H -2.899 -1.084 0.398", "H -1.743 -1.300 1.461", "H 2.354 1.221 -1.324", "H 3.153 0.599 -2.518"], "saddle 2": ["O 2.154 0.121 -0.008", "Al 1.565 -1.229 0.984", "O 1.351 -2.707 0.011", "O 2.586 -1.425 2.386", "O -0.103 -0.683 1.231", "Al -1.324 -0.418 -1.320", "O -2.386 0.954 -0.442", "O -0.212 3.287 -0.420", "F -2.196 -1.651 -0.478", "F -2.070 -0.208 -2.855", "O 0.081 0.814 -1.356", "O -0.066 -1.761 -1.906", "O -1.040 1.717 1.675", "H 3.013 0.049 -0.446", "H 2.126 -3.234 -0.229", "H -0.430 2.947 0.476", "H 2.460 -2.207 2.940", "H -3.305 0.700 -0.262", "H -2.012 1.319 0.417", "H 0.655 3.713 -0.331", "H -0.750 -1.336 1.528", "H -0.069 1.769 -1.092", "H 0.962 0.549 -0.905", "H 0.550 -1.476 -2.600", "H 0.509 -2.229 -1.193", "H -0.610 0.808 1.643", "H -1.438 1.816 2.552"], "the products' complex": ["O 0.403 -4.113 -1.333", "Al 0.385 -2.495 -0.670", "O 0.387 -1.187 -1.870", "O 1.836 -2.246 0.318", "O -0.984 -2.127 0.397", "Al 0.579 1.461 1.136", "O 1.569 -0.102 1.694", "O -2.533 1.903 -0.887", "F 1.987 2.528 1.096", "F 0.175 1.766 2.826", "O -1.036 0.413 0.881", "O -0.521 3.006 0.526", "O 0.995 1.036 -0.724", "H -0.304 -4.366 -1.943", "H -0.361 -1.111 -2.478", "H -3.464 2.136 -0.742", "H 2.707 -2.345 -0.090", "H 1.400 -0.384 2.606", "H 1.707 -0.947 1.131", "H -2.443 1.765 -1.843", "H -1.150 -2.700 1.158", "H -1.683 0.759 0.227", "H -0.998 -0.595 0.743", "H -1.280 2.812 -0.080", "H -0.001 3.713 0.113", "H 1.897 1.256 -0.999", "H 0.731 0.167 -1.192"]}, "run_times": ["search by a learned potential (OrbMol-v2) plus a model of solvation (27 atoms): 884 s on 32 vCPUs (AMD EPYC).", "convergence of saddles, with the descents to their ends, by B3LYP-D4 in C-PCM water, in PySCF, 6 runs (27 atoms): 556 to 992 s each on 8 vCPUs (AMD EPYC).", "relaxation of the lowest candidates by B3LYP-D4 in C-PCM water, in PySCF, 5 runs (16 to 27 atoms): 153 to 431 s each on 8 vCPUs (AMD EPYC).", "search by a learned potential (OrbMol-v2) plus a model of solvation, 7 runs (11 to 27 atoms): 55 to 1,820 s each on 16 vCPUs (AMD EPYC).", "vibrations by B3LYP-D4 in C-PCM water, in PySCF, 5 runs (27 atoms): 487 to 843 s each on 32 vCPUs (AMD EPYC, Intel Xeon).", "def2-TZVPD single points in PySCF, in four functionals in SMD water, and in ωB97M-V also in C-PCM and a vacuum, 7 runs (27 atoms): 566 to 761 s each on 8 vCPUs (AMD EPYC, Intel Xeon).", "vibrations by B3LYP-D4 in C-PCM water, in PySCF, 2 runs (16 atoms): 199 to 243 s each on 16 vCPUs (AMD EPYC).", "def2-TZVPD single points in PySCF, in four functionals in SMD water, and in ωB97M-V also in C-PCM and a vacuum, 7 runs (2 to 16 atoms): 11 to 351 s each on 4 vCPUs (AMD EPYC, Intel Xeon).", "relaxation of the lowest candidates by B3LYP-D4 in C-PCM water, in PySCF, 8 runs (2 to 11 atoms): 12 to 152 s each on 4 vCPUs (AMD EPYC, Intel Xeon).", "vibrations by B3LYP-D4 in C-PCM water, in PySCF, 5 runs (2 to 11 atoms): 7 to 184 s each on 4 vCPUs (AMD EPYC, Intel Xeon).", "search by a learned potential (OrbMol-v2) plus a model of solvation, 3 runs (2 to 10 atoms): 11 to 229 s each on 4 vCPUs (AMD EPYC)."]}